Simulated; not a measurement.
{"formula": "Cu3Au", "space_group": "Pmmn", "property": "Mössbauer parameters", "of": {"nucleus": "197Au"}, "method": {"name": "r²SCAN", "program": "dft", "known_error": "Those of linear gold(I) were 11 to 38% too small, and those of square-planar gold(III) up to 1.9 mm/s off, most of all where the measured one is near zero."}, "notes": ["Spin–orbit coupling is left out, which can move the gradients at and beside Au. In our tests it moved some heavy elements' by next to nothing, and Bi's in Bi₂Se₃ by over half.", "The line was fitted to shifts from −1.47 to +2.45 mm/s, so one outside that range may be further off."], "values": {"sites": {"Au": {"isomer_shift_mm_per_s": null, "quadrupole_splitting_mm_per_s": 0.22, "Vzz_1e21_V_per_m2": 2.07, "asymmetry": 0.07, "Vzz_axis": "along a"}}}, "structure": {"origin_choice": 2, "cell": {"a": 4.329, "b": 5.256, "c": 4.582}, "sites": [["Cu", "2a", 0.25, 0.25, 0.1798], ["Cu", "4e", 0.25, 0.0011, 0.6608], ["Au", "2b", 0.25, 0.75, 0.1624]], "relaxed_in": "r²SCAN", "starting_structure": "a calculated one from the Open Quantum Materials Database"}, "ground_state": {"method": "r²SCAN", "program": "dft", "energy_above_hull_meV_per_atom": 12, "magnetic_order": "none"}, "notes_on_the_results": {"notes": ["The parameters are for atoms at rest. Velocities are for the γ ray of 77.3 keV. The splitting has the sign of eQVzz, for the ground level's tabulated quadrupole moment Q of +547 mb (Stone, IAEA, INDC(NDS)-0833, 2021).", "At Au the isomer shift comes out as +2.79 mm/s.", "At Au, a coarser mesh of k-points changes the quadrupole splitting by 0.02 mm/s.", "By Löwdin's projections in the DFT code, Au's d orbitals hold 9.75 electrons, and dxy + dx²−y² − (dxz + dyz)/2 − dz² is −0.01, with z along the axis of Vzz. These counts move charge from anions to cations, so they compare only between sites with like neighbours, and to about 0.03 electron. A positive imbalance makes Vzz more positive, but uneven p orbitals, which aren't counted, often outweigh it.", "The isomer shift is against a source in Pt, from the density at the nucleus by a straight line that is fitted to the measured shifts of 12 sites. It misses those by nearly a fifth of their range, so the shift isn't given as a value.", "The remaining notes are on the crystal's structure and ground state.", "The crystal lies 12 meV per atom above another structure of this formula, a measured one (COD 9013496) in space group Pm-3m."]}, "run_times": {"this_property": ["r²SCAN single point with electric field gradients (8 atoms, 3,718 k-points): 1.8 min on 4 vCPUs (Intel Xeon).", "r²SCAN single point with electric field gradients on a coarser k-mesh as a check (8 atoms, 1,760 k-points): 40 s on 4 vCPUs (Intel Xeon).", "r²SCAN single point (8 atoms, 864 k-points): 54 s on 4 vCPUs (Intel Xeon).", "Together these used 13 vCPU-minutes."]}}